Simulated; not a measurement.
{"formula": "AcTiO3Cl", "space_group": "C2/m", "property": "refractive index and optical absorption", "method": {"name": "r²SCAN by independent particles, moved to HSE06's gap, without excitons, local fields, phonons or spin–orbit coupling", "program": "dft", "known_error": "In our tests on 54 crystals with direct gaps over 1.2 eV, it missed the refractive index measured below the gap by 3% on average, while Abbe numbers were about a quarter too high, and absorption near the edge was often only half the measured."}, "notes": ["The onsets share the error of HSE06's gap. In our tests on 35 oxides of early transition metals to which it gave over 4 eV, HSE06's gap was always wider than the measured one, mostly an edge of absorption, by 1.0 eV on average.", "Coordinates of k are in the reciprocal axes of the conventional cell.", "The remaining notes are on the crystal's structure and ground state.", "In a wide-gap oxide of Ti, V, Nb, Ta, Mo or W, the gap in r²SCAN is typically 0 to 15% below the measured edge of absorption, by our tests."], "structure": {"cell": {"a": 9.799, "b": 4.095, "c": 10.978, "beta": 105.91}, "sites": [["Ac", "4i", 0.2201, 0, 0.2131], ["Ti", "4i", 0.3746, 0, 0.556], ["O", "4i", 0.1697, 0, 0.4466], ["O", "4i", 0.352, 0, 0.7193], ["O", "4i", 0.4271, 0, 0.3899], ["Cl", "4i", 0.1129, 0, 0.9054]], "relaxed_in": "r²SCAN", "starting_structure": "a guess, made by putting other elements into another crystal's structure, and relaxing or resizing it with learned potentials"}, "values": {"refractive_index_at_long_wavelengths": 1.97, "electronic_permittivity": 3.9, "refractive_index_at_589_nm": 2.02, "refractive_index_at_589_nm_by_polarisation": {"along b": 1.99, "at 52° from c": 2.01, "at 36° from a": 2.05}, "birefringence_at_long_wavelengths": 0.063, "birefringence_at_589_nm": 0.066, "abbe_number": 31, "onset_of_direct_absorption_at_1_per_μm_eV": 5.05, "onset_above_band_gap_eV": 0.14, "onset_of_direct_absorption_at_10_per_μm_eV": 5.07, "direct_absorption_at_589_nm_per_μm": 0, "efficiency_of_an_ideal_solar_cell_0.5_μm_thick_by_direct_absorption_percent": 0.0}, "ground_state": {"method": "r²SCAN", "program": "dft", "energy_above_hull_meV_per_atom": 37, "magnetic_order": "none"}, "notes_on_the_results": {"notes": ["Every transition is moved up by 1.24 eV, which makes the least direct gap 5.05 eV, as in HSE06. The band gap in HSE06 is 4.91 eV, and without phonons nothing is absorbed between the two.", "The transition across r²SCAN's least direct gap, at a point near k = (0.51, 0.21, 0.28), is weak: its Kane energy 2|p|²/m is 0.08 eV, as a mean over polarisations. The first transition at that point whose mean Kane energy is 1 eV or more lies 2.53 eV higher. But absorption is strong just above that gap, so the transition across the least direct gap doesn't describe the edge.", "Some polarisation reaches 1 per μm at 5.05 eV, and at 5.18 eV all of them do, a spread of 0.13 eV. The first polarisation lies along b and the last nearly perpendicular to the bc plane, 90° apart.", "Up to 12 eV, the mean ε₂, smoothed by 0.1 eV, has peaks of 3.8 at 6.1 eV, 5.3 at 8.9 eV and 5.3 at 9.9 eV."]}, "run_times": {"this_property": ["HSE06 single point with band energies (12 atoms, 30 k-points, bands at 9 k-points): 60 s on 16 vCPUs (AMD EPYC).", "r²SCAN single point with independent-particle optics, 2 runs (12 atoms, 98 k-points): 39 s (1 k-point for the optics, 58 empty bands) and 10 min (77 empty bands, k·p interpolation between the k-points) on 4 vCPUs (Intel Xeon).", "Together these used 60 vCPU-minutes."]}}